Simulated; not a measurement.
{"series": "Ions by the loss of Cl from HfCl₄₋ₙBrₙ, in the gas", "what_changes": "the number of Cl ligands that Br replaces, n", "about": "These values are gathered from the members' own records, and the series may have further members that aren't given here. A pair of members is compared in the methods that have both. The methods disagree on it if two put it in opposite orders, each by more than any stated margin, and it's otherwise too close to tell if one is within that margin. Signs are counted likewise. A percentage is null where the mean size is within the margin. Agreement between methods doesn't show that they're right.", "quantities": [{"quantity": "the threshold at 0 K of dissociative attachment, with the electron on what is lost, in eV", "methods_and_checks": ["A threshold is the least energy that an electron has to bring for the parts at rest, with no barrier or resonance calculated, and a negative one means that the step gives out energy. Single points in PySCF, in a triple-zeta basis with diffuse functions (quadruple zeta for CCSD(T)), on ωB97X-D3(BJ) structures, with a shared spin–orbit shift and, unless the value is vertical, zero-point energy. A member may never have been made. Each ion has the lowest form that any start reached. Other isomers weren't searched for, and may lie lower. Thresholds of attachment aren't checked against measurements."], "members": [{"member": "e⁻ + HfCl4 → HfCl3 + Cl⁻", "ωB97M-V": 1.64, "PBE0-D3(BJ)": 1.66, "r²SCAN-D4": 1.67, "B2GP-PLYP-D3(BJ)": 1.74, "CCSD(T)": 1.67}, {"member": "e⁻ + HfCl3Br → HfCl2Br + Cl⁻", "ωB97M-V": 1.63, "PBE0-D3(BJ)": 1.66, "r²SCAN-D4": 1.67, "B2GP-PLYP-D3(BJ)": 1.75, "CCSD(T)": 1.67}, {"member": "e⁻ + HfCl2Br2 → HfClBr2 + Cl⁻", "ωB97M-V": 1.63, "PBE0-D3(BJ)": 1.66, "r²SCAN-D4": 1.67, "B2GP-PLYP-D3(BJ)": 1.75, "CCSD(T)": 1.67}, {"member": "e⁻ + HfClBr3 → HfBr3 + Cl⁻", "ωB97M-V": 1.62, "PBE0-D3(BJ)": 1.66, "r²SCAN-D4": 1.66, "B2GP-PLYP-D3(BJ)": 1.75, "CCSD(T)": 1.67}], "agreement": {"margin": 0.05, "all methods": {"on_each_member's_sign": {"agree": 4, "disagree": 0}, "on_each_pair's_order": {"agree": 0, "disagree": 0, "too_close_to_tell": 6}}, "PBE0-D3(BJ) against ωB97M-V": {"on_each_member's_sign": {"agree": 4, "disagree": 0}, "on_each_pair's_order": {"agree": 0, "disagree": 0, "too_close_to_tell": 6}, "mean_difference": 0.03, "mean_absolute_difference_as_percent_of_the_mean_size": 1.8, "mean_absolute_difference_in_changes_between_members_as_percent_of_their_mean_size": null}, "r²SCAN-D4 against ωB97M-V": {"on_each_member's_sign": {"agree": 4, "disagree": 0}, "on_each_pair's_order": {"agree": 0, "disagree": 0, "too_close_to_tell": 6}, "mean_difference": 0.0375, "mean_absolute_difference_as_percent_of_the_mean_size": 2.3, "mean_absolute_difference_in_changes_between_members_as_percent_of_their_mean_size": null}, "B2GP-PLYP-D3(BJ) against ωB97M-V": {"on_each_member's_sign": {"agree": 4, "disagree": 0}, "on_each_pair's_order": {"agree": 0, "disagree": 0, "too_close_to_tell": 6}, "mean_difference": 0.118, "mean_absolute_difference_as_percent_of_the_mean_size": 7.2, "mean_absolute_difference_in_changes_between_members_as_percent_of_their_mean_size": null}, "CCSD(T) against ωB97M-V": {"on_each_member's_sign": {"agree": 4, "disagree": 0}, "on_each_pair's_order": {"agree": 0, "disagree": 0, "too_close_to_tell": 6}, "mean_difference": 0.04, "mean_absolute_difference_as_percent_of_the_mean_size": 2.5, "mean_absolute_difference_in_changes_between_members_as_percent_of_their_mean_size": null}}}, {"quantity": "the threshold at 0 K of dissociative ionisation, in eV", "methods_and_checks": ["A threshold is the least energy that an electron has to bring for the parts at rest, with no barrier or resonance calculated, and a negative one means that the step gives out energy. Single points in PySCF, in a triple-zeta basis with diffuse functions (quadruple zeta for CCSD(T)), on ωB97X-D3(BJ) structures, with a shared spin–orbit shift and, unless the value is vertical, zero-point energy. A member may never have been made. Each ion has the lowest form that any start reached. Other isomers weren't searched for, and may lie lower. The check that follows covers only the members that are marked as within it. On 16 measured thresholds of dissociative ionisation (of halomethanes, three hydrides and three carbonyls), ωB97M-V is off by a mean of 0.25 eV (2.1%), which passes the limit of 3% that was set beforehand, as do its trends."], "members": [{"member": "e⁻ + HfCl4 → HfCl3⁺ + Cl + 2 e⁻", "ωB97M-V": 13.0, "PBE0-D3(BJ)": 12.93, "r²SCAN-D4": 13.02, "B2GP-PLYP-D3(BJ)": 13.01, "CCSD(T)": 13.0}, {"member": "e⁻ + HfCl3Br → HfCl2Br⁺ + Cl + 2 e⁻", "ωB97M-V": 12.94, "PBE0-D3(BJ)": 12.86, "r²SCAN-D4": 12.95, "B2GP-PLYP-D3(BJ)": 12.93, "CCSD(T)": 12.93}, {"member": "e⁻ + HfCl2Br2 → HfClBr2⁺ + Cl + 2 e⁻", "ωB97M-V": 12.88, "PBE0-D3(BJ)": 12.79, "r²SCAN-D4": 12.88, "B2GP-PLYP-D3(BJ)": 12.85, "CCSD(T)": 12.86}, {"member": "e⁻ + HfClBr3 → HfBr3⁺ + Cl + 2 e⁻", "ωB97M-V": 12.82, "PBE0-D3(BJ)": 12.72, "r²SCAN-D4": 12.81, "B2GP-PLYP-D3(BJ)": 12.77, "CCSD(T)": 12.79}], "agreement": {"margin": 0.05, "all methods": {"on_each_member's_sign": {"agree": 4, "disagree": 0}, "on_each_pair's_order": {"agree": 6, "disagree": 0}}, "PBE0-D3(BJ) against ωB97M-V": {"on_each_member's_sign": {"agree": 4, "disagree": 0}, "on_each_pair's_order": {"agree": 6, "disagree": 0}, "mean_difference": -0.085, "mean_absolute_difference_as_percent_of_the_mean_size": 0.7, "mean_absolute_difference_in_changes_between_members_as_percent_of_their_mean_size": 16.7}, "r²SCAN-D4 against ωB97M-V": {"on_each_member's_sign": {"agree": 4, "disagree": 0}, "on_each_pair's_order": {"agree": 6, "disagree": 0}, "mean_difference": 0.005, "mean_absolute_difference_as_percent_of_the_mean_size": 0.1, "mean_absolute_difference_in_changes_between_members_as_percent_of_their_mean_size": 16.7}, "B2GP-PLYP-D3(BJ) against ωB97M-V": {"on_each_member's_sign": {"agree": 4, "disagree": 0}, "on_each_pair's_order": {"agree": 6, "disagree": 0}, "mean_difference": -0.02, "mean_absolute_difference_as_percent_of_the_mean_size": 0.2, "mean_absolute_difference_in_changes_between_members_as_percent_of_their_mean_size": 33.3}, "CCSD(T) against ωB97M-V": {"on_each_member's_sign": {"agree": 4, "disagree": 0}, "on_each_pair's_order": {"agree": 6, "disagree": 0}, "mean_difference": -0.015, "mean_absolute_difference_as_percent_of_the_mean_size": 0.1, "mean_absolute_difference_in_changes_between_members_as_percent_of_their_mean_size": 16.7}}}, {"quantity": "the threshold at 0 K of dissociative attachment, with the electron on what remains, in eV", "methods_and_checks": ["A threshold is the least energy that an electron has to bring for the parts at rest, with no barrier or resonance calculated, and a negative one means that the step gives out energy. Single points in PySCF, in a triple-zeta basis with diffuse functions (quadruple zeta for CCSD(T)), on ωB97X-D3(BJ) structures, with a shared spin–orbit shift and, unless the value is vertical, zero-point energy. A member may never have been made. Each ion has the lowest form that any start reached. Other isomers weren't searched for, and may lie lower. Thresholds of attachment aren't checked against measurements."], "members": [{"member": "e⁻ + HfCl4 → HfCl3⁻ + Cl", "ωB97M-V": 3.89, "PBE0-D3(BJ)": 3.98, "r²SCAN-D4": 4.14, "B2GP-PLYP-D3(BJ)": 3.92, "CCSD(T)": 3.75}, {"member": "e⁻ + HfCl3Br → HfCl2Br⁻ + Cl", "ωB97M-V": 3.86, "PBE0-D3(BJ)": 3.97, "r²SCAN-D4": 4.13, "B2GP-PLYP-D3(BJ)": 3.91, "CCSD(T)": 3.73}, {"member": "e⁻ + HfCl2Br2 → HfClBr2⁻ + Cl", "ωB97M-V": 3.84, "PBE0-D3(BJ)": 3.96, "r²SCAN-D4": 4.11, "B2GP-PLYP-D3(BJ)": 3.91, "CCSD(T)": 3.71}, {"member": "e⁻ + HfClBr3 → HfBr3⁻ + Cl", "ωB97M-V": 3.82, "PBE0-D3(BJ)": 3.94, "r²SCAN-D4": 4.03, "B2GP-PLYP-D3(BJ)": 3.9, "CCSD(T)": 3.69}], "agreement": {"margin": 0.05, "all methods": {"on_each_member's_sign": {"agree": 4, "disagree": 0}, "on_each_pair's_order": {"agree": 0, "disagree": 0, "too_close_to_tell": 6}}, "PBE0-D3(BJ) against ωB97M-V": {"on_each_member's_sign": {"agree": 4, "disagree": 0}, "on_each_pair's_order": {"agree": 0, "disagree": 0, "too_close_to_tell": 6}, "mean_difference": 0.11, "mean_absolute_difference_as_percent_of_the_mean_size": 2.9, "mean_absolute_difference_in_changes_between_members_as_percent_of_their_mean_size": null}, "r²SCAN-D4 against ωB97M-V": {"on_each_member's_sign": {"agree": 4, "disagree": 0}, "on_each_pair's_order": {"agree": 1, "disagree": 0, "too_close_to_tell": 5}, "mean_difference": 0.25, "mean_absolute_difference_as_percent_of_the_mean_size": 6.5, "mean_absolute_difference_in_changes_between_members_as_percent_of_their_mean_size": null}, "B2GP-PLYP-D3(BJ) against ωB97M-V": {"on_each_member's_sign": {"agree": 4, "disagree": 0}, "on_each_pair's_order": {"agree": 0, "disagree": 0, "too_close_to_tell": 6}, "mean_difference": 0.0575, "mean_absolute_difference_as_percent_of_the_mean_size": 1.5, "mean_absolute_difference_in_changes_between_members_as_percent_of_their_mean_size": null}, "CCSD(T) against ωB97M-V": {"on_each_member's_sign": {"agree": 4, "disagree": 0}, "on_each_pair's_order": {"agree": 1, "disagree": 0, "too_close_to_tell": 5}, "mean_difference": -0.132, "mean_absolute_difference_as_percent_of_the_mean_size": 3.4, "mean_absolute_difference_in_changes_between_members_as_percent_of_their_mean_size": null}}}]}